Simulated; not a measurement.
{"material": "amorphous MgO on InAlAs₂", "family": "amorphous insulators on silicon, germanium and other cubic channels", "design": {"channel": "InAlAs2", "host": "Mg", "guest": null, "share": 0.4, "nitrogen": 0}, "what": "one periodic stack of amorphous MgO and InAlAs₂(001), with two interfaces", "formula": "Al24In24Mg91As40O103", "method": "A stack is periodic, with two abrupt interfaces on InAlAs₂(001), and has no native oxide, interlayer, hydrogen or fixed charge. Both of the channel's faces end in Al and In. The insulator has just enough extra anions to take the electrons of the faces' cut bonds. The channel is an unstrained, ordered cell of eight atoms, and not a random alloy. The insulator was melted and quenched between the faces by the learned potential PET-MAD, with every mass set to 25 u, under restraints that keep the channel whole, its back bonds free of anions, the anions apart and the film unpolarised. Then r²SCAN relaxed it for up to about eight steps at one k-point, with the channel's inner planes held, and lined up the two sides by the potentials at their atoms. The insulator's edges are medians over 6 cells of the glass alone, which PET-MAD quenched and r²SCAN relaxed. They are from PBE0 with 1/ε∞ of exact exchange, in one snapshot of PET-MAD's zero-point and 300 K vibrations. The channel's edges are HSE06's at r²SCAN's lattice, with the valence edge raised as spin–orbit coupling raises r²SCAN's. The code is our DFT code, but for the channel's lattice and spin–orbit shift and the glass's ε∞, which are VASP's.", "check_against_measurements": {"summary": "This method failed its check, against internal photoemission from one group on 12 channels and photoemission from seven groups on silicon. Between channels, a change in the insulator's conduction edge over the channel's valence edge was 0.68 eV off (root mean square), where 0.5 was allowed and predicting no change gives 0.70. A change of insulator was 0.69 eV off for electrons, against 0.64, and 0.87 for holes, against 0.92. Without silica, both were about twice as far off as predicting no change. Against internal photoemission, the conduction edges of insulators other than silica lay 0.5 eV too low on silicon, on average, and 0.5 eV too high on germanium. Barriers for holes were 0.7 eV too high on average, and Al₂O₃'s and HfO₂'s on silicon 0.9 to 2.3 eV too high. Nine of the alloy channels weren't compared, SiGe among them. The channel's gap, which the barrier for electrons subtracts, is unchecked, as are the density, the permittivity and the bonds.", "properties": {}}, "caveats": ["The potential feels no long-range field, and it sets where the ions near the interface end up, and so the interface's dipole. Melting eight pairs again in r²SCAN moved their mean barriers by up to 0.7 eV, and the standard errors leave that out.", "A stack has a gap if r²SCAN gives it over 0.3 eV at its one k-point. The others are averaged in, and the mean is unsound if they are the majority.", "By our own rule, a cell is partly crystallised if its cations' strongest Bragg peak is over half a perfect crystal's. Glassy ones have 0.15 to 0.4 of it, and some lie between.", "The hybrid's gaps of these glasses can miss those of real films by about 2 eV either way. Silica's is 9.9 eV against a measured 8.9 (Afanas'ev and Stesmans, 2000)."], "this_stack": {"electron_barrier_ev": 1.553, "hole_barrier_ev": 2.746, "r2scan_gap_at_one_k_point_ev": 1.763}, "mean_of_all_stacks": {"electron_barrier_ev": 1.332, "hole_barrier_ev": 2.968, "percent_with_a_gap": 100.0}, "partly_crystallised": false, "strongest_bragg_peak_of_the_cations": 0.197, "mean_atom_of_the_channel_faces": {"bonds_to_insulator_anions": 2.125, "bonds_to_insulator_cations": 0.75, "bonds_along_the_face": 0.0, "share_with_under_four_bonds": 0.0}, "largest_force_left_ev_angstrom": 0.088, "quench_ps": 13.8, "structure_from_learned_potential": {"lattice_angstrom": [[11.771, 0.0, 0.0], [0.0, 11.771, 0.0], [0.0, 0.0, 33.055]], "sites_fractional": [["Al", 0.045, 0.9947, 0.4452], ["In", 0.2231, 0.2281, 0.4416], ["Al", 0.0044, 0.4984, 0.4532], ["In", 0.209, 0.704, 0.461], ["Al", 0.5237, 0.0435, 0.4458], ["In", 0.7815, 0.2825, 0.4485], ["Al", 0.5138, 0.5509, 0.4478], ["In", 0.7318, 0.75, 0.4441], ["As", 0.1076, 0.3774, 0.3993], ["As", 0.3846, 0.1303, 0.3988], ["As", 0.1255, 0.8536, 0.4007], ["As", 0.3739, 0.6398, 0.4046], ["As", 0.6162, 0.3884, 0.4067], ["As", 0.9027, 0.1289, 0.4066], ["As", 0.6171, 0.8946, 0.4011], ["As", 0.8807, 0.6255, 0.4027], ["Al", 0.0001, 0.2504, 0.3556], ["In", 0.2495, 0.9946, 0.3565], ["Al", 0.9947, 0.7476, 0.357], ["In", 0.252, 0.5014, 0.357], ["Al", 0.5035, 0.2561, 0.3568], ["In", 0.7618, 0.0098, 0.3575], ["Al", 0.4996, 0.759, 0.3578], ["In", 0.7513, 0.5044, 0.3564], ["As", 0.1142, 0.125, 0.3116], ["As", 0.3858, 0.375, 0.3116], ["As", 0.1142, 0.625, 0.3116], ["As", 0.3858, 0.875, 0.3116], ["As", 0.6142, 0.125, 0.3116], ["As", 0.8858, 0.375, 0.3116], ["As", 0.6142, 0.625, 0.3116], ["As", 0.8858, 0.875, 0.3116], ["Al", 0.0, 0.0, 0.2671], ["In", 0.25, 0.25, 0.2671], ["Al", 0.0, 0.5, 0.2671], ["In", 0.25, 0.75, 0.2671], ["Al", 0.5, 0.0, 0.2671], ["In", 0.75, 0.25, 0.2671], ["Al", 0.5, 0.5, 0.2671], ["In", 0.75, 0.75, 0.2671], ["As", 0.1142, 0.375, 0.2226], ["As", 0.3858, 0.125, 0.2226], ["As", 0.1142, 0.875, 0.2226], ["As", 0.3858, 0.625, 0.2226], ["As", 0.6142, 0.375, 0.2226], ["As", 0.8858, 0.125, 0.2226], ["As", 0.6142, 0.875, 0.2226], ["As", 0.8858, 0.625, 0.2226], ["Al", 0.0, 0.25, 0.1781], ["In", 0.25, 0.0, 0.1781], ["Al", 0.0, 0.75, 0.1781], ["In", 0.25, 0.5, 0.1781], ["Al", 0.5, 0.25, 0.1781], ["In", 0.75, 0.0, 0.1781], ["Al", 0.5, 0.75, 0.1781], ["In", 0.75, 0.5, 0.1781], ["As", 0.1142, 0.125, 0.1335], ["As", 0.3858, 0.375, 0.1335], ["As", 0.1142, 0.625, 0.1335], ["As", 0.3858, 0.875, 0.1335], ["As", 0.6142, 0.125, 0.1335], ["As", 0.8858, 0.375, 0.1335], ["As", 0.6142, 0.625, 0.1335], ["As", 0.8858, 0.875, 0.1335], ["Al", 0.9992, 0.9997, 0.0881], ["In", 0.2473, 0.253, 0.0888], ["Al", 1.0, 0.4998, 0.0894], ["In", 0.25, 0.7503, 0.0888], ["Al", 0.5026, 0.0005, 0.0876], ["In", 0.7496, 0.2485, 0.086], ["Al", 0.5035, 0.4962, 0.0886], ["In", 0.7481, 0.7521, 0.0902], ["As", 0.1163, 0.3841, 0.0426], ["As", 0.3805, 0.1256, 0.0434], ["As", 0.1073, 0.8651, 0.0423], ["As", 0.392, 0.6262, 0.0474], ["As", 0.6101, 0.3701, 0.0377], ["As", 0.8904, 0.1245, 0.0416], ["As", 0.6279, 0.8809, 0.0426], ["As", 0.8772, 0.6185, 0.046], ["Al", 0.0116, 0.2495, 0.9975], ["In", 0.2198, 0.0174, 0.0028], ["Al", 0.9837, 0.739, 0.9985], ["In", 0.2697, 0.4942, 0.0005], ["Al", 0.4633, 0.265, 0.9938], ["In", 0.7925, 0.9697, 0.9955], ["Al", 0.512, 0.7475, 0.0024], ["In", 0.7206, 0.5325, 0.9976], ["O", 0.7863, 0.7941, 0.5045], ["Mg", 0.8194, 0.9855, 0.6564], ["Mg", 0.891, 0.7408, 0.9219], ["Mg", 0.1657, 0.4349, 0.8697], ["Mg", 0.2974, 0.5752, 0.5752], ["O", 0.7329, 0.7061, 0.6908], ["O", 0.5351, 0.3059, 0.5425], ["O", 0.892, 0.8329, 0.9734], ["Mg", 0.9254, 0.7235, 0.6028], ["O", 0.986, 0.9306, 0.4868], ["Mg", 0.784, 0.7063, 0.7513], ["O", 0.0347, 0.2075, 0.5475], ["O", 0.4366, 0.8386, 0.971], ["Mg", 0.1566, 0.1954, 0.6473], ["Mg", 0.0942, 0.5576, 0.6482], ["Mg", 0.4595, 0.734, 0.5865], ["Mg", 0.9776, 0.5254, 0.7611], ["Mg", 0.7279, 0.5267, 0.7945], ["O", 0.7921, 0.4396, 0.8407], ["O", 0.5397, 0.8068, 0.5439], ["O", 0.6235, 0.4621, 0.6347], ["Mg", 0.7642, 0.1511, 0.8443], ["Mg", 0.5773, 0.6661, 0.7065], ["Mg", 0.1895, 0.7963, 0.5515], ["Mg", 0.5552, 0.3629, 0.6785], ["O", 0.9194, 0.8682, 0.6355], ["Mg", 0.6537, 0.667, 0.92], ["O", 0.2839, 0.8247, 0.4993], ["O", 0.5795, 0.6338, 0.9744], ["Mg", 0.4597, 0.7914, 0.4918], ["Mg", 0.3166, 0.5117, 0.7002], ["O", 0.7565, 0.9915, 0.8448], ["Mg", 0.3771, 0.3313, 0.8092], ["O", 0.6183, 0.6255, 0.7657], ["O", 0.7547, 0.716, 0.5918], ["Mg", 0.9319, 0.4014, 0.6193], ["O", 0.7308, 0.0387, 0.9431], ["Mg", 0.225, 0.5095, 0.7873], ["O", 0.3589, 0.1133, 0.6955], ["Mg", 0.2725, 0.4421, 0.5029], ["O", 0.6572, 0.0427, 0.5531], ["Mg", 0.6518, 0.9071, 0.7191], ["O", 0.2745, 0.6663, 0.7176], ["Mg", 0.285, 0.3792, 0.624], ["Mg", 0.7602, 0.2567, 0.652], ["Mg", 0.4429, 0.9962, 0.9467], ["Mg", 0.9871, 0.2927, 0.8999], ["Mg", 0.8829, 0.6171, 0.689], ["Mg", 0.6308, 0.0665, 0.615], ["O", 0.2242, 0.79, 0.9051], ["Mg", 0.532, 0.7486, 0.7863], ["O", 0.9144, 0.0122, 0.561], ["Mg", 0.6874, 0.7768, 0.6402], ["Mg", 0.2979, 0.9925, 0.4951], ["O", 0.7915, 0.3361, 0.5935], ["O", 0.9012, 0.3289, 0.674], ["O", 0.0349, 0.5314, 0.7034], ["O", 0.6547, 0.9343, 0.6584], ["Mg", 0.4531, 0.5276, 0.9378], ["Mg", 0.0007, 0.7397, 0.8165], ["Mg", 0.5337, 0.4828, 0.5369], ["O", 0.5836, 0.1647, 0.4685], ["O", 0.2786, 0.0227, 0.9416], ["O", 0.1116, 0.0876, 0.8838], ["O", 0.7471, 0.7857, 0.8968], ["Mg", 0.1971, 0.9465, 0.8917], ["O", 0.1175, 0.1305, 0.7992], ["O", 0.8865, 0.4204, 0.4744], ["O", 0.3749, 0.2188, 0.8557], ["Mg", 0.3546, 0.2403, 0.5497], ["O", 0.9814, 0.4369, 0.5575], ["Mg", 0.1215, 0.2769, 0.7702], ["Mg", 0.4813, 0.3011, 0.4774], ["Mg", 0.6201, 0.338, 0.5944], ["O", 0.4656, 0.9551, 0.4817], ["Mg", 0.024, 0.9677, 0.6036], ["Mg", 0.7424, 0.5503, 0.6054], ["Mg", 0.7858, 0.9417, 0.5365], ["Mg", 0.1443, 0.9693, 0.7825], ["O", 0.2962, 0.7406, 0.5912], ["O", 0.4832, 0.026, 0.8086], ["O", 0.6932, 0.5255, 0.5462], ["O", 0.4844, 0.4382, 0.8876], ["O", 0.4853, 0.6742, 0.9002], ["O", 0.9168, 0.2096, 0.8552], ["Mg", 0.2388, 0.9965, 0.6984], ["Mg", 0.6938, 0.9428, 0.8968], ["Mg", 0.6786, 0.6999, 0.5378], ["O", 0.6116, 0.0564, 0.7433], ["Mg", 0.8988, 0.5594, 0.8595], ["O", 0.7969, 0.2501, 0.5143], ["Mg", 0.9896, 0.3195, 0.5074], ["Mg", 0.4964, 0.1076, 0.8582], ["Mg", 0.7543, 0.1326, 0.7353], ["O", 0.5818, 0.6664, 0.4726], ["Mg", 0.6415, 0.9696, 0.7985], ["Mg", 0.2926, 0.031, 0.5904], ["O", 0.4506, 0.469, 0.4855], ["O", 0.2153, 0.9068, 0.8337], ["O", 0.9095, 0.5671, 0.6306], ["Mg", 0.1095, 0.6744, 0.7244], ["O", 0.0245, 0.6454, 0.9595], ["Mg", 0.4242, 0.1707, 0.6451], ["O", 0.6018, 0.402, 0.797], ["O", 0.5838, 0.2237, 0.6351], ["O", 0.7949, 0.1165, 0.6246], ["O", 0.3943, 0.3795, 0.9695], ["O", 0.3878, 0.3392, 0.6676], ["O", 0.1001, 0.7192, 0.6586], ["O", 0.616, 0.8209, 0.8271], ["O", 0.0341, 0.6397, 0.4743], ["Mg", 0.5089, 0.4991, 0.7628], ["O", 0.2935, 0.5869, 0.9485], ["O", 0.9697, 0.3559, 0.7631], ["O", 0.9512, 0.3264, 0.9581], ["O", 0.269, 0.3999, 0.5638], ["Mg", 0.5042, 0.816, 0.8677], ["O", 0.0839, 0.947, 0.7256], ["Mg", 0.7784, 0.8185, 0.8327], ["O", 0.1067, 0.4268, 0.4878], ["Mg", 0.4408, 0.0774, 0.7499], ["O", 0.9855, 0.909, 0.807], ["O", 0.8441, 0.6662, 0.8112], ["Mg", 0.3494, 0.8095, 0.7256], ["O", 0.6328, 0.2134, 0.8736], ["O", 0.285, 0.1999, 0.6083], ["Mg", 0.9166, 0.908, 0.7521], ["O", 0.0097, 0.4595, 0.8903], ["O", 0.114, 0.1531, 0.9827], ["O", 0.4891, 0.5207, 0.7024], ["Mg", 0.4755, 0.8957, 0.6553], ["O", 0.2333, 0.6024, 0.5194], ["O", 0.0283, 0.7217, 0.5543], ["Mg", 0.8259, 0.3745, 0.7239], ["O", 0.2255, 0.4066, 0.7357], ["Mg", 0.8123, 0.4145, 0.5365], ["O", 0.2743, 0.5451, 0.6398], ["O", 0.305, 0.9507, 0.7545], ["Mg", 0.2622, 0.7288, 0.6498], ["Mg", 0.6451, 0.1825, 0.5227], ["Mg", 0.0674, 0.5671, 0.5293], ["Mg", 0.4869, 0.557, 0.6384], ["Mg", 0.4066, 0.572, 0.8543], ["O", 0.8674, 0.0359, 0.711], ["Mg", 0.8771, 0.315, 0.811], ["Mg", 0.0222, 0.0896, 0.703], ["Mg", 0.2047, 0.1984, 0.8474], ["O", 0.5209, 0.7269, 0.643], ["O", 0.5217, 0.9702, 0.8954], ["Mg", 0.5029, 0.977, 0.5464], ["O", 0.8206, 0.5313, 0.7418], ["O", 0.1307, 0.2163, 0.708], ["Mg", 0.8648, 0.17, 0.5718], ["O", 0.3653, 0.076, 0.5397], ["O", 0.2354, 0.5834, 0.8627], ["O", 0.7549, 0.869, 0.7646], ["O", 0.1548, 0.0757, 0.4705], ["O", 0.9483, 0.7504, 0.726], ["O", 0.7602, 0.2098, 0.7879], ["Mg", 0.0225, 0.847, 0.681], ["O", 0.4615, 0.5672, 0.5792], ["Mg", 0.3802, 0.3101, 0.9065], ["O", 0.4934, 0.1749, 0.9528], ["Mg", 0.1323, 0.65, 0.9106], ["Mg", 0.9472, 0.4943, 0.9452], ["O", 0.096, 0.624, 0.785], ["O", 0.0981, 0.0433, 0.6506], ["O", 0.3189, 0.8719, 0.6717], ["O", 0.4612, 0.0105, 0.6116], ["O", 0.2024, 0.3008, 0.9033], ["Mg", 0.0572, 0.3663, 0.6986], ["O", 0.107, 0.3637, 0.6325], ["O", 0.3975, 0.7582, 0.8234], ["O", 0.7923, 0.5696, 0.9383], ["O", 0.9918, 0.6984, 0.876], ["Mg", 0.6042, 0.2602, 0.7665], ["Mg", 0.2441, 0.7458, 0.8468], ["O", 0.5142, 0.8121, 0.7297], ["Mg", 0.9556, 0.7745, 0.5029], ["O", 0.4348, 0.2513, 0.7607], ["Mg", 0.1818, 0.1563, 0.9302], ["Mg", 0.3172, 0.2678, 0.7167], ["Mg", 0.6265, 0.3764, 0.8552], ["O", 0.6864, 0.2865, 0.7112], ["O", 0.1558, 0.9587, 0.5656], ["O", 0.3204, 0.2813, 0.4908], ["O", 0.1978, 0.3552, 0.8179], ["Mg", 0.052, 0.0452, 0.5279], ["O", 0.3862, 0.5007, 0.8008], ["Mg", 0.1152, 0.3353, 0.5718], ["Mg", 0.6411, 0.1652, 0.9292], ["Mg", 0.3503, 0.7391, 0.9354], ["Mg", 0.0024, 0.0643, 0.8386], ["Mg", 0.3604, 0.9205, 0.808]]}, "structure_after_r2scan": {"lattice_angstrom": [[11.771, 0.0, 0.0], [0.0, 11.771, 0.0], [0.0, 0.0, 33.055]], "sites_fractional": [["Al", 0.041, 0.9885, 0.444], ["In", 0.217, 0.2233, 0.4415], ["Al", 0.9982, 0.4902, 0.4531], ["In", 0.2026, 0.6971, 0.4606], ["Al", 0.5174, 0.0381, 0.4451], ["In", 0.7727, 0.2751, 0.4482], ["Al", 0.5097, 0.5427, 0.4474], ["In", 0.7253, 0.7439, 0.4444], ["As", 0.1057, 0.3748, 0.3991], ["As", 0.3807, 0.1294, 0.3984], ["As", 0.1247, 0.8487, 0.4001], ["As", 0.3713, 0.6367, 0.4045], ["As", 0.614, 0.3842, 0.4056], ["As", 0.8987, 0.1263, 0.4063], ["As", 0.6141, 0.8905, 0.401], ["As", 0.8778, 0.6245, 0.4028], ["Al", 0.9978, 0.2482, 0.3555], ["In", 0.2474, 0.9917, 0.3566], ["Al", 0.9927, 0.7459, 0.3567], ["In", 0.2505, 0.4992, 0.357], ["Al", 0.5014, 0.2544, 0.357], ["In", 0.7592, 0.0066, 0.3575], ["Al", 0.4972, 0.7561, 0.3579], ["In", 0.7499, 0.5022, 0.3565], ["As", 0.1142, 0.125, 0.3116], ["As", 0.3858, 0.375, 0.3116], ["As", 0.1142, 0.625, 0.3116], ["As", 0.3858, 0.875, 0.3116], ["As", 0.6142, 0.125, 0.3116], ["As", 0.8858, 0.375, 0.3116], ["As", 0.6142, 0.625, 0.3116], ["As", 0.8858, 0.875, 0.3116], ["Al", 0.0, 0.0, 0.2671], ["In", 0.25, 0.25, 0.2671], ["Al", 0.0, 0.5, 0.2671], ["In", 0.25, 0.75, 0.2671], ["Al", 0.5, 0.0, 0.2671], ["In", 0.75, 0.25, 0.2671], ["Al", 0.5, 0.5, 0.2671], ["In", 0.75, 0.75, 0.2671], ["As", 0.1142, 0.375, 0.2226], ["As", 0.3858, 0.125, 0.2226], ["As", 0.1142, 0.875, 0.2226], ["As", 0.3858, 0.625, 0.2226], ["As", 0.6142, 0.375, 0.2226], ["As", 0.8858, 0.125, 0.2226], ["As", 0.6142, 0.875, 0.2226], ["As", 0.8858, 0.625, 0.2226], ["Al", 0.0, 0.25, 0.1781], ["In", 0.25, 0.0, 0.1781], ["Al", 0.0, 0.75, 0.1781], ["In", 0.25, 0.5, 0.1781], ["Al", 0.5, 0.25, 0.1781], ["In", 0.75, 0.0, 0.1781], ["Al", 0.5, 0.75, 0.1781], ["In", 0.75, 0.5, 0.1781], ["As", 0.1142, 0.125, 0.1335], ["As", 0.3858, 0.375, 0.1335], ["As", 0.1142, 0.625, 0.1335], ["As", 0.3858, 0.875, 0.1335], ["As", 0.6142, 0.125, 0.1335], ["As", 0.8858, 0.375, 0.1335], ["As", 0.6142, 0.625, 0.1335], ["As", 0.8858, 0.875, 0.1335], ["Al", 0.9995, 0.9981, 0.0876], ["In", 0.2466, 0.2527, 0.089], ["Al", 0.9992, 0.5001, 0.0892], ["In", 0.2499, 0.7496, 0.0889], ["Al", 0.5024, 0.0001, 0.0873], ["In", 0.7487, 0.2482, 0.0859], ["Al", 0.5035, 0.4955, 0.0885], ["In", 0.7474, 0.7531, 0.09], ["As", 0.1129, 0.3806, 0.0428], ["As", 0.3775, 0.1232, 0.0442], ["As", 0.1057, 0.8612, 0.0418], ["As", 0.3893, 0.6227, 0.0476], ["As", 0.607, 0.3675, 0.0374], ["As", 0.8875, 0.1213, 0.0417], ["As", 0.6255, 0.8801, 0.0419], ["As", 0.8749, 0.6173, 0.0464], ["Al", 0.0084, 0.2451, 0.9976], ["In", 0.219, 0.0146, 0.0027], ["Al", 0.9808, 0.7341, 0.9981], ["In", 0.2686, 0.4862, 0.001], ["Al", 0.4607, 0.2574, 0.9937], ["In", 0.7916, 0.9666, 0.9943], ["Al", 0.5081, 0.7447, 0.003], ["In", 0.718, 0.5316, 0.9981], ["O", 0.7786, 0.7851, 0.5046], ["Mg", 0.8108, 0.9747, 0.657], ["Mg", 0.8831, 0.7335, 0.9223], ["Mg", 0.1518, 0.4331, 0.8652], ["Mg", 0.2904, 0.5678, 0.5737], ["O", 0.7229, 0.6929, 0.6899], ["O", 0.5267, 0.296, 0.542], ["O", 0.8897, 0.8284, 0.9731], ["Mg", 0.9116, 0.7137, 0.6016], ["O", 0.9862, 0.9199, 0.4852], ["Mg", 0.775, 0.6968, 0.7514], ["O", 0.0246, 0.1976, 0.5471], ["O", 0.4301, 0.8339, 0.9719], ["Mg", 0.1448, 0.1855, 0.6472], ["Mg", 0.0835, 0.5476, 0.6488], ["Mg", 0.4524, 0.7282, 0.5857], ["Mg", 0.9671, 0.5136, 0.7615], ["Mg", 0.7173, 0.5168, 0.7942], ["O", 0.7801, 0.4323, 0.8411], ["O", 0.5318, 0.8003, 0.5425], ["O", 0.6114, 0.4522, 0.6332], ["Mg", 0.7568, 0.1442, 0.8448], ["Mg", 0.5692, 0.655, 0.707], ["Mg", 0.1798, 0.7902, 0.5501], ["Mg", 0.5454, 0.3534, 0.6782], ["O", 0.91, 0.8562, 0.6349], ["Mg", 0.6466, 0.6621, 0.9208], ["O", 0.2752, 0.819, 0.4985], ["O", 0.5771, 0.6315, 0.9756], ["Mg", 0.4515, 0.7861, 0.4906], ["Mg", 0.3097, 0.4978, 0.6995], ["O", 0.7516, 0.9843, 0.8443], ["Mg", 0.3609, 0.3242, 0.8084], ["O", 0.6085, 0.6168, 0.7659], ["O", 0.7417, 0.7096, 0.5907], ["Mg", 0.9209, 0.3922, 0.6197], ["O", 0.7333, 0.0342, 0.9414], ["Mg", 0.2246, 0.5201, 0.7783], ["O", 0.3495, 0.0992, 0.6953], ["Mg", 0.2634, 0.4341, 0.5027], ["O", 0.6454, 0.0342, 0.5539], ["Mg", 0.6413, 0.8987, 0.7198], ["O", 0.2646, 0.64, 0.7298], ["Mg", 0.2746, 0.3708, 0.624], ["Mg", 0.7521, 0.2439, 0.6525], ["Mg", 0.4397, 0.9911, 0.9476], ["Mg", 0.9879, 0.2855, 0.8996], ["Mg", 0.8713, 0.605, 0.6893], ["Mg", 0.6197, 0.0552, 0.6161], ["O", 0.2149, 0.7851, 0.9073], ["Mg", 0.5237, 0.7402, 0.7869], ["O", 0.9025, 0.9998, 0.5596], ["Mg", 0.6763, 0.7668, 0.6405], ["Mg", 0.2902, 0.9868, 0.4939], ["O", 0.7825, 0.3233, 0.5933], ["O", 0.8917, 0.3197, 0.674], ["O", 0.0241, 0.5215, 0.7036], ["O", 0.6452, 0.924, 0.6589], ["Mg", 0.448, 0.5227, 0.9374], ["Mg", 0.9905, 0.7294, 0.8172], ["Mg", 0.5263, 0.4725, 0.5368], ["O", 0.5782, 0.1593, 0.4678], ["O", 0.2752, 0.02, 0.9414], ["O", 0.1026, 0.081, 0.8847], ["O", 0.7393, 0.7791, 0.8971], ["Mg", 0.1897, 0.9413, 0.8932], ["O", 0.108, 0.12, 0.7991], ["O", 0.879, 0.4112, 0.4727], ["O", 0.3637, 0.2133, 0.8568], ["Mg", 0.3446, 0.2318, 0.5498], ["O", 0.9714, 0.4282, 0.557], ["Mg", 0.112, 0.2682, 0.7707], ["Mg", 0.4728, 0.292, 0.4785], ["Mg", 0.6115, 0.3252, 0.5946], ["O", 0.457, 0.9495, 0.4803], ["Mg", 0.012, 0.9576, 0.6029], ["Mg", 0.7305, 0.5425, 0.605], ["Mg", 0.7686, 0.9253, 0.5405], ["Mg", 0.1352, 0.9579, 0.7833], ["O", 0.2882, 0.734, 0.5887], ["O", 0.4743, 0.0196, 0.8096], ["O", 0.6858, 0.5159, 0.5454], ["O", 0.4747, 0.4338, 0.887], ["O", 0.4791, 0.6686, 0.9014], ["O", 0.91, 0.203, 0.8555], ["Mg", 0.2322, 0.9809, 0.7003], ["Mg", 0.6889, 0.9369, 0.8965], ["Mg", 0.6678, 0.6886, 0.5363], ["O", 0.6019, 0.0475, 0.7438], ["Mg", 0.8858, 0.5527, 0.8598], ["O", 0.7894, 0.2415, 0.5136], ["Mg", 0.9793, 0.3089, 0.5066], ["Mg", 0.4863, 0.1026, 0.8593], ["Mg", 0.7455, 0.1227, 0.7362], ["O", 0.577, 0.659, 0.4721], ["Mg", 0.6332, 0.963, 0.7993], ["Mg", 0.2813, 0.0235, 0.5898], ["O", 0.4459, 0.4602, 0.4847], ["O", 0.2079, 0.901, 0.8354], ["O", 0.8987, 0.5589, 0.63], ["Mg", 0.0973, 0.6653, 0.7249], ["O", 0.0176, 0.6372, 0.9597], ["Mg", 0.4134, 0.1605, 0.6454], ["O", 0.5923, 0.3921, 0.7962], ["O", 0.5732, 0.2122, 0.635], ["O", 0.7851, 0.104, 0.6243], ["O", 0.3886, 0.3688, 0.9683], ["O", 0.3769, 0.3286, 0.6675], ["O", 0.0971, 0.708, 0.6613], ["O", 0.6072, 0.8146, 0.8272], ["O", 0.0276, 0.6315, 0.4739], ["Mg", 0.4991, 0.4905, 0.7632], ["O", 0.2907, 0.5805, 0.9498], ["O", 0.9596, 0.3449, 0.7629], ["O", 0.948, 0.3205, 0.9579], ["O", 0.2599, 0.3928, 0.5638], ["Mg", 0.4982, 0.809, 0.8686], ["O", 0.0762, 0.9357, 0.7254], ["Mg", 0.7693, 0.8097, 0.8325], ["O", 0.0979, 0.4171, 0.4879], ["Mg", 0.4315, 0.067, 0.7506], ["O", 0.9782, 0.8983, 0.8069], ["O", 0.833, 0.6578, 0.8113], ["Mg", 0.3375, 0.7898, 0.7283], ["O", 0.6245, 0.2065, 0.8739], ["O", 0.274, 0.1911, 0.608], ["Mg", 0.9075, 0.8973, 0.7524], ["O", 0.9981, 0.4532, 0.8886], ["O", 0.1125, 0.1497, 0.9834], ["O", 0.4806, 0.511, 0.7019], ["Mg", 0.4639, 0.8836, 0.6575], ["O", 0.2252, 0.5943, 0.5184], ["O", 0.019, 0.7131, 0.5541], ["Mg", 0.8163, 0.3625, 0.7245], ["O", 0.2155, 0.3943, 0.7339], ["Mg", 0.8044, 0.4041, 0.5371], ["O", 0.2695, 0.5396, 0.6399], ["O", 0.2967, 0.9364, 0.7557], ["Mg", 0.2523, 0.7221, 0.6454], ["Mg", 0.638, 0.1726, 0.5225], ["Mg", 0.0589, 0.5583, 0.5293], ["Mg", 0.4765, 0.5492, 0.6375], ["Mg", 0.396, 0.5671, 0.8539], ["O", 0.8585, 0.0264, 0.7113], ["Mg", 0.8674, 0.3082, 0.8118], ["Mg", 0.0143, 0.078, 0.7032], ["Mg", 0.1934, 0.1905, 0.8471], ["O", 0.5105, 0.7181, 0.6423], ["O", 0.5166, 0.963, 0.896], ["Mg", 0.4916, 0.9692, 0.5472], ["O", 0.8104, 0.5203, 0.7418], ["O", 0.1214, 0.2052, 0.7075], ["Mg", 0.8551, 0.1587, 0.5718], ["O", 0.3555, 0.0677, 0.5394], ["O", 0.2273, 0.5796, 0.8651], ["O", 0.7456, 0.8596, 0.7645], ["O", 0.1488, 0.0712, 0.4691], ["O", 0.9367, 0.7407, 0.7253], ["O", 0.7508, 0.2024, 0.7882], ["Mg", 0.0126, 0.8358, 0.6808], ["O", 0.4541, 0.5616, 0.5776], ["Mg", 0.3618, 0.3141, 0.9047], ["O", 0.4972, 0.1599, 0.9564], ["Mg", 0.1237, 0.6438, 0.9111], ["Mg", 0.9402, 0.4866, 0.9443], ["O", 0.0809, 0.6136, 0.7857], ["O", 0.0829, 0.0348, 0.6493], ["O", 0.3083, 0.8517, 0.6743], ["O", 0.4485, 0.9965, 0.6121], ["O", 0.1853, 0.2982, 0.9023], ["Mg", 0.0484, 0.3564, 0.6994], ["O", 0.0981, 0.3575, 0.6323], ["O", 0.3893, 0.7491, 0.8249], ["O", 0.7859, 0.5645, 0.9385], ["O", 0.9821, 0.6911, 0.8765], ["Mg", 0.5929, 0.2498, 0.7666], ["Mg", 0.2358, 0.7409, 0.8491], ["O", 0.5041, 0.8014, 0.7294], ["Mg", 0.9479, 0.7674, 0.5023], ["O", 0.4225, 0.2406, 0.7607], ["Mg", 0.1757, 0.1523, 0.9302], ["Mg", 0.3057, 0.2549, 0.7164], ["Mg", 0.6147, 0.3689, 0.8548], ["O", 0.6766, 0.2756, 0.7106], ["O", 0.1453, 0.9503, 0.5652], ["O", 0.3121, 0.2741, 0.4911], ["O", 0.1886, 0.3439, 0.817], ["Mg", 0.0409, 0.0349, 0.5273], ["O", 0.376, 0.4929, 0.8009], ["Mg", 0.1047, 0.3268, 0.5715], ["Mg", 0.6394, 0.1591, 0.9294], ["Mg", 0.3429, 0.7336, 0.9368], ["Mg", 0.993, 0.0552, 0.8391], ["Mg", 0.3525, 0.9127, 0.8095]]}, "definitions": "The barrier for holes is the channel's valence edge less the insulator's, and that for electrons is the insulator's conduction edge less the channel's. By our own rule, the glass's valence edge passes over one filled level for every 20 anions, which in oxides usually puts it 0.2 to 0.7 eV under the highest, and with nitrogen can put it further. Its conduction edge passes over up to as many empty levels that are spread over fewer than ten atoms.", "run_times": ["r²SCAN and HSE06 on the channel's crystal in our DFT code (8 atoms): 322 s on 16 vCPUs (Intel Xeon).", "melt, quench and vibrations of the glass with PET-MAD, 6 runs (132 atoms): 2,167 to 2,276 s each on 4 vCPUs (AMD EPYC).", "r²SCAN relaxation of the glass in our DFT code, 6 runs (132 atoms): 111 to 925 s each on 16 vCPUs (AMD EPYC, Intel Xeon).", "levels of the glass in our DFT code, once with HSE06 and twice with dielectric-dependent PBE0, 6 runs (132 atoms): 323 to 548 s each on 16 vCPUs (AMD EPYC).", "melt and quench of the insulator on the channel with PET-MAD, 10 runs (282 atoms): 915 to 1,533 s each on 16 vCPUs (AMD EPYC, Intel Xeon).", "r²SCAN relaxation of the stack in our DFT code, 10 runs (282 atoms): 214 to 809 s each on 16 vCPUs (AMD EPYC, Intel Xeon)."]}